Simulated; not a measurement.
{"formula": "C22H30MgN4O12", "space_group": "P-1", "property": "relaxed structure and formation energy", "method": {"name": "r²SCAN+rVV10", "program": "dft", "known_error": "On molecular and organic crystals with hydrogen in our tests, none with a Hubbard U, it put 14 formation energies 0.1 eV per atom below their measured enthalpies, and made volumes 5% too small, on average. Its competing phases and elements may have used any of our builds. Put on one zero, their energies agreed within 0.13 meV per atom in nine of ten, but about one magnetic run in fifty ended in another state."}, "notes": ["The hull is built from a list of measured and predicted phases of these elements, in the same method. Most of those were relaxed by a learned potential and then loosely by DFT, which in a few left the potential's cell as it was.", "The formation energy leaves out zero-point energy, which matters with so much hydrogen, and in our tests those of compounds rich in N–H bonds lay 0.06 to 0.19 eV per atom below their measured enthalpies.", "The cohesive energy is relative to free atoms, and not to free molecules.", "An organic compound can lie far above the hull and still keep, since its bonds change only over high barriers.", "The groups are judged by their atoms' distances, and leave out bonds to metals.", "A label such as N1 counts that element's sites, in the structure's order.", "The formation energy is relative to N₂ molecules, H₂ molecules, hcp Mg, graphite and O₂ molecules.", "Our list of phases has no other structure of this formula, so none was compared.", "In a crystal of molecules, the gap in r²SCAN+rVV10 was typically 35 to 45% narrower than by G₀W₀ in our tests."], "structure": {"cell": {"a": 7.414, "b": 8.182, "c": 10.909, "alpha": 73.21, "beta": 76.49, "gamma": 81.15}, "sites": [["N", "2i", 0.3058, 0.5014, 0.4701], ["N", "2i", 0.3212, 0.5433, 0.9516], ["H", "2i", -0.0111, 0.7287, 0.5852], ["H", "2i", 0.0035, 0.1512, 0.7472], ["H", "2i", 0.0649, 0.485, 0.8374], ["H", "2i", 0.1358, 0.3629, 0.1606], ["H", "2i", 0.123, 0.5423, 0.2255], ["H", "2i", 0.1577, 0.876, 0.5146], ["H", "2i", 0.2057, 0.161, 0.7664], ["H", "2i", 0.2077, 0.6839, 0.6337], ["H", "2i", 0.292, 0.1733, 0.5138], ["H", "2i", 0.3255, 0.9197, 0.0827], ["H", "2i", 0.335, 0.1021, 0.9851], ["H", "2i", 0.3215, 0.4431, 0.5645], ["H", "2i", 0.36, 0.4162, 0.9841], ["H", "2i", 0.3864, 0.8749, 0.8584], ["H", "2i", 0.4371, -0.0065, 0.3599], ["Mg", "1a", 0, 0, 0], ["C", "2i", 0.0863, 0.4979, 0.1498], ["C", "2i", 0.1384, 0.7398, 0.5515], ["C", "2i", 0.168, 0.6119, 0.0207], ["C", "2i", 0.2088, 0.6568, 0.4411], ["C", "2i", 0.3713, 0.2296, 0.4174], ["C", "2i", 0.3903, 0.4052, 0.3797], ["C", "2i", 0.4247, 0.6227, 0.8285], ["C", "2i", 0.4524, 0.1298, 0.3319], ["C", "2i", 0.4476, 0.7974, 0.7916], ["C", "2i", 0.4594, 0.3362, 0.7821], ["C", "2i", 0.5046, 0.5194, 0.7429], ["O", "2i", 0.0957, 0.0962, 0.8009], ["O", "2i", 0.099, 0.7592, 0.9796], ["O", "2i", 0.1774, 0.7263, 0.3304], ["O", "2i", 0.2477, 0.0202, 0.0446], ["O", "2i", 0.3903, 0.2878, 0.7054], ["O", "2i", 0.4822, 0.2465, 0.8943]], "relaxed_in": "r²SCAN+rVV10", "before_relaxation": {"source": "a measured one from the Crystallography Open Database", "space_group": "P-1", "cell": {"a": 7.581, "b": 8.289, "c": 11.245, "alpha": 70.87, "beta": 75.99, "gamma": 79.86}, "sites": [["N", "2i", 0.3128, 0.4993, 0.465], ["N", "2i", 0.3221, 0.5422, 0.9465], ["H", "2i", 0.0104, 0.7202, 0.5749], ["H", "2i", 0.016, 0.159, 0.7565], ["H", "2i", 0.038, 0.4835, 0.8451], ["H", "2i", 0.1353, 0.3771, 0.1429], ["H", "2i", 0.1369, 0.5199, 0.2098], ["H", "2i", 0.1583, 0.8555, 0.508], ["H", "2i", 0.185, 0.165, 0.7779], ["H", "2i", 0.2089, 0.6771, 0.6106], ["H", "2i", 0.3006, 0.1795, 0.4965], ["H", "2i", 0.31, 0.928, 0.0823], ["H", "2i", 0.313, 0.09, 0.9907], ["H", "2i", 0.332, 0.451, 0.5428], ["H", "2i", 0.355, 0.434, 0.9751], ["H", "2i", 0.4002, 0.8609, 0.8451], ["H", "2i", 0.4326, 0.0145, 0.3586], ["Mg", "1a", 0, 0, 0], ["C", "2i", 0.0957, 0.4967, 0.1414], ["C", "2i", 0.1408, 0.7332, 0.5415], ["C", "2i", 0.1761, 0.6133, 0.0147], ["C", "2i", 0.2094, 0.6513, 0.4354], ["C", "2i", 0.3708, 0.231, 0.4143], ["C", "2i", 0.3949, 0.4039, 0.3772], ["C", "2i", 0.4241, 0.6219, 0.8246], ["C", "2i", 0.4488, 0.1331, 0.3319], ["C", "2i", 0.4506, 0.7941, 0.7881], ["C", "2i", 0.4529, 0.3381, 0.7817], ["C", "2i", 0.4992, 0.5206, 0.742], ["O", "2i", 0.0934, 0.1086, 0.8073], ["O", "2i", 0.1122, 0.7634, 0.9753], ["O", "2i", 0.174, 0.7199, 0.3282], ["O", "2i", 0.2413, 0.0193, 0.0427], ["O", "2i", 0.3866, 0.2955, 0.7066], ["O", "2i", 0.4746, 0.2449, 0.8916]]}}, "values": {"formation_energy_eV_per_atom": -0.55, "energy_above_hull_meV_per_atom": 122, "cohesive_energy_eV_per_atom": 4.82, "band_gap_eV": 3.76, "gap_is_direct": false, "least_direct_gap_eV": 3.79, "density_g_per_cm3": 1.53, "volume_Å3_per_atom": 8.89, "magnetic_order": "none", "covalent_groups_of_non_metals_per_formula_unit": {"C11H11N2O4": 2, "H2O": 4}, "dimensions_of_bonding": 0, "is_polar": false, "nearest_neighbours_Å": {"H–O": 0.98, "N–H": 1.02, "H–C": 1.08, "C–O": 1.23, "C–C": 1.39, "Mg–O": 2.05}, "neighbours": {"N1 and N2": "1 H at 1.02 to 1.03 Å and 2 C at 1.35 to 1.41 Å (C–N–C 125 to 127°)", "H1, H3, H4, H5, H6, H8, H9, H14 and H15": "1 C at 1.08 to 1.09 Å", "H2 and H10": "1 O at 0.98 Å, facing 1 O at 1.77 to 1.82 Å (O–H···O 162 to 170°)", "H7 and H11": "1 O at 0.98 to 0.99 Å, facing 1 O at 1.67 to 1.73 Å (O–H···O 176°)", "H12 and H13": "1 N at 1.02 to 1.03 Å, facing 1 O at 1.81 to 1.92 Å (N–H···O 132 to 161°)", "Mg": "6 O (4 at 2.05 and 2 at 2.07 Å) [MgO₆ octahedron, angles 87 to 93°]", "C1 and C2": "3 H at 1.09 Å and 1 C at 1.50 Å", "C3 and C4": "1 O at 1.23 to 1.24 Å, 1 N at 1.35 Å and 1 C at 1.50 Å", "C5, C8 and C9": "1 H at 1.08 Å and 2 C at 1.39 Å (C–C–C 119 to 121°)", "C6 and C7": "2 C at 1.39 to 1.41 Å and 1 N at 1.41 Å", "C10": "2 O at 1.25 and 1.27 Å (125° apart) and 1 C at 1.50 Å", "C11": "3 C (1 at 1.40, 1 at 1.41 and 1 at 1.50 Å)", "O1 and O4": "2 H at 0.98 to 0.99 Å (106 to 108° apart) and 1 Mg at 2.05 to 2.07 Å", "O2": "1 C at 1.23 Å and 1 Mg at 2.05 Å", "O3, O5 and O6": "1 C at 1.24 to 1.27 Å"}, "lowest_mixture_of_other_formulas": [{"formula": "C", "share_of_atoms": 0.304}, {"formula": "(NH4)2CO3·H2O", "space_group": "Pnma", "share_of_atoms": 0.246, "formation_energy_eV_per_atom": -0.855, "structure_is_from": "OQMD"}, {"formula": "NH3·H2O", "space_group": "Pbca", "share_of_atoms": 0.203, "formation_energy_eV_per_atom": -0.675}, {"formula": "H2O", "space_group": "R-3", "share_of_atoms": 0.174, "formation_energy_eV_per_atom": -1.067, "structure_is_from": "the Materials Project"}, {"formula": "Mg(OH)2", "space_group": "P-3m1", "share_of_atoms": 0.072, "formation_energy_eV_per_atom": -1.908, "structure_is_from": "the Materials Project"}], "energy_above_that_mixture_meV_per_atom": 122}, "measured": ["Measured at 200 K: a = 7.581 Å, b = 8.289 Å, c = 11.245 Å, α = 70.87°, β = 75.99° and γ = 79.86° (Inorganic Chemistry, 2013; COD 4336135). The relaxed volume is 4.8% smaller. In the measured cell, the relaxed fractional coordinates put every atom but H within 0.14 Å of its measured place, and every H within 0.29 Å. A measured place of H is often rough, above all where it was found with X-rays, which hardly see H and put it too near the atom that it is bonded to."], "notes_on_the_results": {"notes": ["DFT reaches this structure both by itself and after a learned potential has taken the relaxation's first steps. No distortion of lower symmetry was looked for, except any that an order of spins or orbitals brings, so the crystal may be unstable against one.", "The strongest bonds, judged by their lengths, form separate MgC₂₂O₁₂N₄H₃₀ groups, and the shortest contact between those is H–O at 1.67 Å. Between atoms other than H it is O–O at 2.65 Å.", "No moments survive from a start with parallel spins.", "The band gap is indirect, from a point near k = (0.2, 0.4, −0.07) to the zone-boundary point k = (0.5, 0, 0). The least direct gap lies at the zone-boundary point k = (0.5, 0, 0). Here k is in the reciprocal axes of the conventional cell."]}, "run_times": {"relaxation_and_ground_state": ["The learned potential PET-MAD, first guess at the structure, which DFT may not use (69 atoms): 42 s on 4 vCPUs (AMD EPYC).", "r²SCAN+rVV10 single point, 2 runs (69 atoms, 18 k-points, spin-polarised): 17 to 28 s each on 16 vCPUs (Intel Xeon).", "r²SCAN+rVV10 relaxation, 5 runs (69 atoms): from 18 s (18 k-points, 2 steps) to 42 s (18 k-points, 14 steps) on 16 vCPUs, summing to 2.3 min.", "r²SCAN+rVV10 single point with band energies, 2 runs (69 atoms, 18 k-points): 24 s (bands at 52 k-points) and 39 s (bands at 74 k-points) on 16 vCPUs.", "Together these used 69 vCPU-minutes."]}}